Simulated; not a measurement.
{"formula": "AgGaS2", "space_group": "I-42d", "property": "the optical frequencies, with the atoms that move in each", "method": {"name": "lattice dynamics at Γ, starting from the crystal as relaxed in vdW-DF-cx", "program": "VASP 6.6.1", "run_in": "vdW-DF-cx", "as_run": ["VASP calculated the vibrations at Γ from displacements in vdW-DF-cx, for the relaxed crystal."], "in_general": "The harmonic frequencies at the zone centre of the primitive cell are calculated in the ground state's own method and magnetic order, for a metal or an insulator. They leave out the longitudinal shift, anharmonicity and the rest of the zone, so they can't show that a crystal is stable. Against 15 or more crystals' measurements, r²SCAN's and HSE06's highest frequency was typically 2 or 3% off, more if soft. Our DFT code gives the force constants, or VASP the forces on displaced atoms, from which our own scripts take them. The scripts impose the crystal's symmetry and the acoustic sum rule, and find the modes."}, "notes": ["VASP calculated the vibrations at Γ from displacements in vdW-DF-cx, for the relaxed crystal."], "values": {"lowest_optical_vibration_at_Γ_in_cm⁻¹": 25, "highest_vibration_at_Γ_without_the_longitudinal_shift_in_cm⁻¹": 351}, "structure": {"cell": {"a": 5.706, "c": 10.442}, "sites": [["Ag", "4a", 0, 0, 0], ["Ga", "4b", 0, 0, 0.5], ["S", "8d", 0.2834, 0.25, 0.125]], "relaxed_in": "vdW-DF-cx", "starting_structure": "a measured one from the Crystallography Open Database"}, "notes_on_the_results": {"notes": ["Optical vibrations at Γ in cm⁻¹, each with the element that has the largest share of its kinetic energy: 25 (×2, 79% Ag), 57 (90% Ag), 61 (47% Ag), 94 (×2, 50% Ga), 154 (×2, 57% Ga), 183 (74% Ga), 210 (81% S), 228 (×2, 83% S), 249 (100% S), 287 (100% S), 311 (×2, 61% S), 325 (79% S), 341 (100% S), 349 (81% S), 351 (×2, 81% S). In a polar crystal these are the transverse frequencies.", "Each element's frequency in cm⁻¹, if one of its atoms moved in every primitive cell, all in step, with the other atoms held, as a root mean square over sites and directions: Ag 90, Ga 197 and S 274. The root mean square of all the frequencies at Γ, with the three acoustic ones as zero, is 222 cm⁻¹."]}, "run_times": {"this_calculation": ["VASP, vdW-DF-cx forces in one displaced cell for Γ phonons, 14 runs (8 atoms): from 1.7 min (147 k-points) to 9.7 min (600 k-points) on 16 vCPUs, summing to 74 min."]}}